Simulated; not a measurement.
{"formula": "Na5MnI8", "space_group": "Cmmm", "property": "refractive index and optical absorption", "method": {"name": "r²SCAN+U+rVV10 by independent particles, moved to HSE06's gap, without excitons, local fields, phonons or spin–orbit coupling", "program": "dft", "known_error": "Our tests don't cover a spectrum that fails its checks."}, "notes": ["HSE06 can hold up moments and open a false gap in a compound that is really a metal, as many with one d electron or a mixed valence are.", "Coordinates of k are in the reciprocal axes of the conventional cell.", "The remaining notes are on the crystal's structure and ground state.", "In our tests on five chlorides and bromides, the gap in r²SCAN with a U was up to 1.5 eV too narrow.", "With spin–orbit coupling a gap in r²SCAN+U+rVV10 is usually too narrow, so it needn't be nearer the real one than the gap without.", "r²SCAN+U+rVV10 can choose the wrong magnetic order, or give one to a crystal that really has none."], "caution": "Some of these results are doubtful; see the notes after them.", "structure": {"cell": {"a": 8.807, "b": 12.659, "c": 8.865}, "sites": [["Na", "2a", 0, 0, 0], ["Na", "8m", 0.25, 0.25, 0.2482], ["Mn", "2d", 0, 0, 0.5], ["I", "4i", 0, 0.2612, 0], ["I", "4j", 0, 0.2377, 0.5], ["I", "8o", 0.227, 0, 0.2798]], "relaxed_in": "r²SCAN+U+rVV10 (U = 1.7 eV on Mn)", "starting_structure": "a calculated one, made by putting other elements into a structure from the Materials Project or the Crystallography Open Database and relaxing it with the learned potential PET-OMat"}, "values": {"refractive_index_at_589_nm": null, "onset_of_direct_absorption_at_1_per_μm_eV": null}, "ground_state": {"method": "r²SCAN+U+rVV10", "program": "dft", "energy_above_hull_meV_per_atom": 60, "magnetic_order": "ferromagnetic", "kind_of_order_is_decided_in_this_method": false}, "notes_on_the_results": {"notes": ["The unshifted direct gap is under 0.15 eV. The dipoles grow as one over that gap, and a shift doesn't shrink them, so the absorption near the edge can be far too high. So none of the figures in these notes is given as a value.", "Optical spectrum by independent particles, in the DFT code with r²SCAN+U+rVV10, without excitons, local fields, phonons or spin–orbit coupling. Every transition is moved up by 0.45 eV, which makes the least direct gap 0.58 eV, as in HSE06. That is also its band gap, to within 0.02 eV.", "The transition across r²SCAN+U+rVV10's least direct gap, at a point near k = (0.4, 0, 0.5), is forbidden or nearly so: its Kane energy 2|p|²/m is under 0.01 eV. The first one at that point whose mean Kane energy is 1 eV or more lies 2.27 eV higher.", "Averaged over polarisations, absorption reaches 1 per μm (10⁴ cm⁻¹) at 0.61 eV, which is 0.04 eV above the band gap of 0.57 eV, and 10 per μm at 0.95 eV. At 589 nm (2.10 eV) it is 4.3 per μm.", "The polarisations' onsets lie close together: their spread, from where one reaches 1 per μm to where all do, is 0.01 eV.", "Up to 8 eV, the mean ε₂, smoothed by 0.1 eV, has peaks of 6.1 at 1.0 eV, 1.8 at 3.0 eV, 1.1 at 4.6 eV and 7.4 at 7.5 eV.", "With the ions held, the mean permittivity is 5.58 in the static limit, for a long-wave index of 2.36 and a birefringence of 0.408. At 589 nm the mean refractive index is 1.79 (1.78 along a, 1.87 along b and 1.73 along c), with a birefringence of 0.133. That photon's energy lies above the direct gap, so the index there is the real part of a complex one, and can change fast with the wavelength. The mean index rises by 0.1801 from 656 to 486 nm, for an Abbe number of 4.4, which doesn't count, since the crystal absorbs at or near those wavelengths.", "Sunlight (AM1.5G) offers 64.0 mA/cm² above the band gap of 0.57 eV, of which a film 500 nm thick on a mirror, with no reflection at its front, absorbs 56.1. With only the radiative loss of a perfect absorber with that gap, the film's efficiency would be 15.3%.", "The shift exceeds the gap that it corrects, so the strength of the absorption near the edge is uncertain. In a magnet one shift for all transitions is crude, and those within an ion's own shell, which colour many such crystals, are missing. If p, d or f levels of I form a band edge, spin–orbit coupling mixes them, which can brighten a weak or forbidden transition, though not one that parity forbids.", "The remaining notes are on the crystal's structure and ground state.", "The magnetic order is undecided, since the lowest states are too close to rank with confidence."]}, "run_times": {"this_property": ["HSE06 single point with band energies, 2 runs (14 atoms, 3×3×3 k-mesh, spin-polarised): 33 s (bands at 6 k-points) and 1.9 min (bands at 13 k-points) on 16 vCPUs.", "HSE06 single point with band energies (14 atoms, 3×3×3 k-mesh, bands at 6 k-points, spin-polarised): 26 s on 32 vCPUs (AMD EPYC).", "PBEsol+U single point, 2 runs (14 atoms, 8 k-points, spin-polarised): 6 to 7 s each on 4 vCPUs (AMD EPYC).", "PBEsol+U search for the lowest filling of the orbitals (14 atoms, 8 k-points, spin-polarised, light settings): 7 s on 4 vCPUs (AMD EPYC).", "r²SCAN+U+rVV10 single point with independent-particle optics (14 atoms, 72 k-points, 36-point k-mesh for the optics, 190 bands, k·p interpolation between the k-points, spin-polarised): 34 s on 16 vCPUs (AMD EPYC).", "r²SCAN+U+rVV10 single point with independent-particle optics (14 atoms, 72 k-points, 1 k-point for the optics, 25 empty bands, spin-polarised): 37 s on 16 vCPUs (AMD EPYC).", "Together these used 73 vCPU-minutes."]}}